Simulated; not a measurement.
{"formula": "BaSr3Ti4O12", "space_group": "I4mm", "property": "piezoelectric response", "method": {"name": "r²SCAN, from the Berry phases and stresses of strained cells, the Born charges and the vibrations at Γ, at 0 K", "program": "dft", "known_error": "In our tests of r²SCAN on three crystals like wurtzite, d₃₃ was 2 to 20% from the measured one, and a soft crystal's coefficients, or those whose electrons' and atoms' parts largely cancel, can be much further off."}, "notes": ["The remaining notes are on the crystal's structure and ground state.", "The gap in r²SCAN is typically 20 to 30% too narrow, by our tests."], "values": {"largest_longitudinal_e_C_per_m2": null, "largest_longitudinal_d_pC_per_N": null, "largest_shear_d_pC_per_N": null, "size_of_hydrostatic_d_pC_per_N": null, "largest_longitudinal_g_mV_m_per_N": null, "largest_thickness_coupling_k2_percent": null, "largest_shear_thickness_coupling_k2_percent": null, "largest_clamped_film_e31f_C_per_m2": null, "largest_harvesting_figure_GPa": null, "e_C_per_m2": null, "d_pC_per_N": null}, "structure": {"cell": {"a": 7.844, "c": 7.927}, "sites": [["Ba", "2a", 0, 0, 0.0004], ["Sr", "2a", 0, 0, 0.4955], ["Sr", "4b", 0, 0.5, 0.4962], ["Ti", "8c", 0.2497, 0.2497, 0.744], ["O", "8c", 0.2472, 0.2472, 0.5089], ["O", "8d", 0.2512, 0, 0.2589], ["O", "8d", 0.2527, 0, 0.7565]], "relaxed_in": "r²SCAN", "starting_structure": "an ordered model of a disordered alloy, made by putting other elements into a structure from the Materials Project or the Crystallography Open Database and relaxing it with the learned potential PET-OMat"}, "ground_state": {"method": "r²SCAN", "program": "dft", "energy_above_hull_meV_per_atom": 5, "magnetic_order": "none"}, "notes_on_the_results": {"notes": ["No reliable coefficients were found. A vibration at Γ is imaginary, at 67i cm⁻¹, so in r²SCAN the crystal would distort, unless zero-point motion or heat holds it. The response to a strain is given only at a minimum. That vibration's kinetic energy is 62% O and 33% Ti. Moving the atoms along the vibration at 67i cm⁻¹ would lower the space group to Cm, or further, depending on how its components are combined."]}, "run_times": {"this_property": ["r²SCAN DFPT Γ-point phonons, permittivity and Born charges with their ground state (20 atoms, 4×4×4 k-mesh, 4×4×4 k-mesh for the density and further k-points of its own for the field's response): 5 s on one H100 GPU."]}}